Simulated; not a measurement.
{"formula": "Zr6Ni16Ge7", "space_group": "Fm-3m", "property": "relaxed structure and formation energy", "method": {"name": "r²SCAN", "program": "dft", "known_error": "On alloys and other crystals with few anions or none in our tests, it missed measured formation enthalpies by 0.05 eV per atom and volumes by 1.5% on average. Its competing phases and elements may have used any of our builds. Put on one zero, their energies agreed within 0.13 meV per atom in nine of ten, but about one magnetic run in fifty ended in another state."}, "notes": ["A learned potential took the relaxation's first steps, and DFT finished it. No distortion of lower symmetry was looked for, except any that an order of spins or orbitals brings, so the crystal may be unstable against one.", "The hull is built from a list of measured and predicted phases of these elements, in the same method. Most of those were relaxed by a learned potential and then loosely by DFT, which in a few left the potential's cell as it was.", "In our tests the cohesive energies of 22 transition metals missed by 0.4 eV per atom on average, and a compound carries its elements' errors in proportion.", "The states at the Fermi level are averaged over about 0.1 eV.", "A label such as Ni1 counts that element's sites, in the structure's order.", "The formation energy is relative to ω-Zr (lower in r²SCAN than its usual form), ferromagnetic fcc Ni and diamond Ge.", "Our list of phases has no other structure of this formula, so none was compared."], "values": {"formation_energy_eV_per_atom": -0.603, "energy_above_hull_meV_per_atom": 0, "cohesive_energy_eV_per_atom": 5.28, "band_gap_eV": 0.0, "states_at_fermi_level_per_eV_per_atom": 0.58, "unenhanced_sommerfeld_coefficient_mJ_per_K2_per_mol_of_atoms": 1.36, "density_g_per_cm3": 8.56, "volume_Å3_per_atom": 13.35, "magnetic_order": "none", "dimensions_of_bonding": 3, "is_polar": false, "nearest_neighbours_Å": {"Ni–Ge": 2.36, "Zr–Ni": 2.79}, "neighbours": {"Zr": "8 Ni (4 at 2.79 and 4 at 2.81 Å), 4 Ge at 2.93 Å and 4 Zr at 3.40 Å [1 more Ge at 3.38 Å]", "Ni1": "4 Ge (1 at 2.38 and 3 at 2.55 Å), 6 Ni (3 at 2.59 and 3 at 2.75 Å) and 3 Zr at 2.79 Å", "Ni2": "3 Ge at 2.36 Å, 6 Ni (3 at 2.59 and 3 at 2.64 Å) and 3 Zr at 2.81 Å [icosahedron]", "Ge1": "8 Ni at 2.38 Å [cube]", "Ge2": "8 Ni (4 at 2.36 and 4 at 2.55 Å) and 4 Zr at 2.93 Å [icosahedron]"}, "lowest_mixture_of_other_formulas": [{"formula": "ZrNiGe", "space_group": "F-43m", "share_of_atoms": 0.489, "formation_energy_eV_per_atom": -0.855, "structure_is_by_analogy": true}, {"formula": "Ni3Ge", "space_group": "Pm-3m", "share_of_atoms": 0.314, "formation_energy_eV_per_atom": -0.244, "structure_is_from": "the Materials Project"}, {"formula": "Zr2Ni7", "space_group": "C2/m", "share_of_atoms": 0.198, "formation_energy_eV_per_atom": -0.402, "structure_is_from": "the Materials Project"}], "energy_above_that_mixture_meV_per_atom": -29}, "structure": {"cell": {"a": 11.568}, "sites": [["Zr", "24e", 0.2923, 0, 0], ["Ni", "32f", 0.1187, 0.1187, 0.1187], ["Ni", "32f", 0.3306, 0.3306, 0.3306], ["Ge", "4a", 0, 0, 0], ["Ge", "24d", 0, 0.25, 0.25]], "relaxed_in": "r²SCAN", "before_relaxation": {"source": "a calculated one from the Materials Project", "space_group": "Fm-3m", "cell": {"a": 11.566}, "sites": [["Zr", "24e", 0.2925, 0, 0], ["Ni", "32f", 0.1188, 0.1188, 0.1188], ["Ni", "32f", 0.3306, 0.3306, 0.3306], ["Ge", "4a", 0, 0, 0], ["Ge", "24d", 0, 0.25, 0.25]]}}, "notes_on_the_results": {"notes": ["The relaxed crystal is itself among the listed phases, one from the Materials Project, and the Materials Project or the COD lists a sample in its space group.", "No lower state came from starting with parallel or opposed spins."]}, "run_times": {"relaxation_and_ground_state": ["r²SCAN single point, 4 runs (29 atoms): from 17 s (108 k-points, light settings) to 40 s (6×6×6 k-mesh) on 4 vCPUs (AMD EPYC), summing to 1.7 min.", "r²SCAN single point, 11 runs (spin-polarised, light settings): from 12 s (29 atoms, 5×5×5 k-mesh) to 66 s (58 atoms, 54 k-points) on 16 vCPUs (AMD EPYC), summing to 4.8 min.", "r²SCAN relaxation (29 atoms, 5×5×5 k-mesh, 5 steps): 12 s on 16 vCPUs (AMD EPYC).", "r²SCAN single point with band energies (29 atoms, 5×5×5 k-mesh, bands at 29 k-points): 16 s on 16 vCPUs (AMD EPYC).", "Together these used 91 vCPU-minutes."]}}